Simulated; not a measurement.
{"molecule": "GeF(OH)2", "what": "The cross section and rate for the ionisation of fluorodihydroxogermanium by electrons, with its polarisability, in the gas", "formula": "H2FGeO2", "ligands": {"OH": "hydroxo"}, "about": "Each species is calculated as one molecule in vacuum, in its lowest form found. Molecules are chosen to fill series, and some have never been made.", "series": ["The ions of MF(OH)2, in the gas", "The ions of Ge(OH)2X, in the gas", "The ions of GeFX2, in the gas", "The ions of GeFₙ(OH)2, in the gas", "The ions of GeF₃₋ₙ(OH)ₙ, in the gas", "The ions of GeF(OH)ₙ, in the gas"], "method": {"structure": "The lowest form found of the neutral, a doublet, from starts that the learned potential OrbMol-v2 proposed. It was relaxed in ωB97X-D3(BJ), in PySCF.", "cross_section": "The binary-encounter-Bethe (BEB) model of Kim and Rudd (Phys. Rev. A 50, 3954), a formula with no fitted constant, on the binding and kinetic energies of Hartree–Fock orbitals from PySCF 2.15.1. Those are in def2-TZVP. The level with the largest share (96%) of the orbital that ωB97X-D3(BJ)'s ion lacks is moved to ωB97M-V's vertical ionisation energy, as is any that lies above that, and the others keep Hartree–Fock's energies, which are often too deep. The rates depend strongly on those levels, so they're rougher than the peak. It's the total over all the ions that a collision gives, but leaves out excitation followed by autoionisation. Orbitals of like energies are listed together. Atoms beyond Ne have that basis uncontracted, and SBKJC core potentials, after Huo and Kim (Chem. Phys. Lett. 319, 576). Ionisation from those cores is left out.", "on_G₀W₀'s_levels": "The same sum, on ωB97X-D3(BJ)'s orbitals in that basis, with their binding energies from PySCF's G₀W₀ (density-fitted, by analytic continuation), and with no level moved. Each estimates a band of the photoelectron spectrum, without spin–orbit coupling, though beyond about 20 eV a real band often breaks up into satellites. Levels that DFT puts deeper than 40 eV only keep DFT's energies, and are marked so. A level's make-up is Löwdin's, in the free atoms' orbitals. Each spin has levels of its own, which only roughly stand for the ion's multiplets.", "dipole_and_polarisability": "ωB97M-V without its VV10 term, in PySCF, with all electrons in x2c-TZVPPall and diffuse functions. The polarisability is the electronic part alone, from the dipole in small static fields."}, "checks_against_measurements": ["On 13 measured peak cross sections of main-group molecules (etchants, CO2 and halides of Si, Ga, Ge and Sn), BEB on Hartree–Fock's levels is off by a mean of 1.54 Å² (20.6%), and it misses the limits that were set beforehand (20% in values, 50% in their differences, and 85% of those with the right sign). Its mean signed error is -9.8%, and its largest is 3.71 Å². Its differences between related molecules are 38% off, and 10 of the 11 that are clearly not zero have the right sign. On those 13, BEB on G₀W₀'s levels is off by 22.7%, and misses the limits too. On 7 more (alcohols, oxides of nitrogen and C2H2), which are too few to judge, the two are off by 12.5% and 20.6%, or 16.1% and 19.5% with a rough value for SiMe4.", "The rates, and the cross sections away from the peak, aren't checked.", "On 240 measured photoelectron bands up to 20 eV, of 50 small closed-shell molecules with no metal (matched in order), G₀W₀ is off by a mean of 0.24 eV (1.6%) and at most 1.0 eV, which passes the limit of 3% that was set beforehand. On 58 measured first bands of closed shells, many with heavy atoms, G₀W₀ is off by a mean of 0.15 eV (1.3%) and at most 0.5 eV, which passes the limit of 3% that was set beforehand. Radicals' aren't checked.", "On 16 measured polarisabilities (of hydrides, halides, three metallocenes and OsO4), ωB97M-V is off by a mean of 0.31 Å³ (3.6%), which passes the limit of 6% that was set beforehand, as do its trends. It had no case like this one, so this counts as unchecked."], "vertical_ionisation_energy_eV": {"ωB97M-V": 9.68, "PBE0-D3(BJ)": 9.67, "r²SCAN-D4": 9.6, "B2GP-PLYP-D3(BJ)": 9.61, "CCSD(T)": 9.61}, "Hartree–Fock_orbitals_[binding_eV,kinetic_eV,electrons]": [[10.8, 37.2, 1, "moved to the ionisation energy"], [13.9, 58.4, 1], [14.5, 59.9, 3], [14.9, 60.8, 2], [15.6, 62.8, 1], [16.4, 58.8, 1], [17.2, 77.9, 2], [17.4, 76.8, 2], [18.1, 54.9, 2], [18.5, 63.5, 1], [19.1, 62.8, 1], [20.9, 44.2, 1], [21.6, 43.6, 1], [36.3, 71.7, 3], [37.1, 70.8, 1], [42.1, 103.0, 2], [560.0, 794.5, 4], [714.8, 1013.4, 2]], "BEB_cross_section_Å²": {"10 eV": 0.02, "12 eV": 0.154, "15 eV": 0.392, "20 eV": 1.47, "30 eV": 3.7, "50 eV": 5.91, "70 eV": 6.72, "100 eV": 6.95, "200 eV": 6.03, "500 eV": 3.8, "1000 eV": 2.37}, "its_peak": {"eV": 96, "Å²": 6.95}, "BEB_rate_coefficient_for_Maxwellian_electrons_m³_per_s": {"kT = 2 eV": {"value": 8.3e-17, "with_the_methods'_highest_and_lowest_ionisation_energies": [8.3e-17, 8.7e-17]}, "kT = 3 eV": {"value": 7.3e-16, "with_the_methods'_highest_and_lowest_ionisation_energies": [7.3e-16, 7.5e-16]}, "kT = 5 eV": {"value": 5.7e-15, "with_the_methods'_highest_and_lowest_ionisation_energies": [5.7e-15, 5.7e-15]}, "kT = 10 eV": {"value": 3.6e-14, "with_the_methods'_highest_and_lowest_ionisation_energies": [3.6e-14, 3.6e-14]}}, "on_G₀W₀'s_levels": {"G₀W₀_levels_[binding_eV,kinetic_eV,electrons,make-up]": [[9.8, 43.4, 1, "32% O 2p, 30% Ge 4s"], [12.3, 61.4, 1, "98% O 2p"], [12.6, 63.6, 1, "96% O 2p"], [13.1, 63.0, 2, "80% O 2p"], [13.3, 66.3, 1, "70% O 2p, 23% F 2p"], [13.8, 66.2, 2, "64% O 2p, 26% F 2p"], [14.5, 66.5, 1, "54% O 2p, 34% F 2p"], [15.0, 73.6, 2, "78% F 2p"], [15.2, 70.2, 2, "68% F 2p"], [16.8, 63.7, 1, "51% F 2p, 26% O 2p"], [16.9, 56.2, 2, "74% O 2p"], [17.2, 62.4, 1, "47% F 2p, 28% O 2p"], [19.7, 42.0, 2, "54% O 2p, 24% Ge 4s"], [31.4, 72.4, 3, "73% O 2s"], [31.9, 70.9, 1, "70% O 2s"], [36.0, 102.9, 2, "88% F 2s"], [523.5, 793.9, 4, "100% O 1s", "DFT's"], [673.1, 1012.9, 2, "100% F 1s", "DFT's"]], "BEB_cross_section_Å²": {"10 eV": 0.00865, "12 eV": 0.125, "15 eV": 0.598, "20 eV": 2.11, "30 eV": 4.62, "50 eV": 7.06, "70 eV": 7.89, "100 eV": 8.07, "200 eV": 6.91, "500 eV": 4.32, "1000 eV": 2.68}, "its_peak": {"eV": 92, "Å²": 8.09}, "BEB_rate_coefficient_for_Maxwellian_electrons_m³_per_s": {"kT = 2 eV": 1e-16, "kT = 3 eV": 9.7e-16, "kT = 5 eV": 7.5e-15, "kT = 10 eV": 4.5e-14}, "agreement": "Its first level, at 9.84 eV, is 2% above ωB97M-V's vertical ionisation energy. Its peak is 16% above that on Hartree–Fock's levels, and its rate at kT = 3 eV is 32% above theirs."}, "in_ωB97M-V": {"dipole_moment_D": 1.93, "mean_polarisability_Å³": 6.05}, "atoms_in_ωB97X-D3(BJ)_Å": "Ge 0.000 0.000 0.000; F 1.510 0.535 -0.713; O 0.164 0.068 1.757; H 0.952 -0.384 2.076; O -1.239 1.211 -0.344; H -1.306 1.423 -1.280", "run_times": ["ωB97X-D3(BJ) relaxations of a neutral species, with its vibrations, and its single points in four functionals and with spin–orbit coupling, and its ions at that structure, its Hartree–Fock orbitals and its dipole in small fields, in PySCF (6 atoms): 281 s on 4 vCPUs (AMD EPYC).", "ωB97X-D3(BJ) single points of a neutral and its cation, with the neutral's Hartree–Fock orbitals and G0W0 levels, in PySCF (6 atoms): 54 s on 4 vCPUs (Intel Xeon)."]}